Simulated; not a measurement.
{"formula": "W9CoAl3C3", "space_group": "P6_3/mmc", "property": "relaxed structure and formation energy", "method": {"name": "r²SCAN", "program": "our DFT code", "known_error": "On magnetic metals in our tests, it missed measured formation enthalpies by 0.08 eV per atom and volumes by 2% on average. Its competing phases and elements may have used any of our builds. Put on one zero, their energies agreed within 0.13 meV per atom in nine of ten, but about one magnetic run in fifty ended in another state."}, "notes": ["A learned potential took the relaxation's first steps, and DFT finished it. No distortion of lower symmetry was looked for, except any that an order of spins or orbitals brings, so the crystal may be unstable against one.", "The values with spin–orbit coupling rest on a further run, with no atom moved and the spins started along c. All the others leave it out. In our tests on six compounds, our DFT code and VASP differed by 0.01 eV per atom on average in the coupling's effect on the formation energy.", "The hull is built from a list of measured and predicted phases of these elements, in the same method. Most of those were relaxed by a learned potential and then loosely by DFT, which in a few left the potential's cell as it was.", "In our tests the cohesive energies of 22 transition metals missed by 0.4 eV per atom on average, and a compound carries its elements' errors in proportion.", "The states at the Fermi level are averaged over about 0.1 eV.", "A label such as W1 counts that element's sites, in the structure's order.", "Our list of phases has no other structure of this formula, so none was compared.", "r²SCAN puts the magnetic metals Cr, Fe and Co too low in energy beside many of their compounds, so one that has been made can seem unstable, most of all where that element is among its competing phases. In our tests, the formation energies of CoSb, Co₂P, Zr₂Co, HfCo₂, FeGe, FeSi and Cr₃Si lay about 0.1 to 0.2 eV per atom above measured ones, but those of Pt's alloys with Cr or Fe (CrPt₃, FePt, FePt₃ and Fe₃Pt) lay about as far below.", "r²SCAN can give a metal moments that are too large, or that the real one lacks, and can choose the wrong order."], "structure": {"cell": {"a": 7.904, "c": 7.801}, "sites": [["W", "6h", 0.4485, 0.897, 0.25], ["W", "12k", 0.2027, 0.4054, 0.5704], ["Co", "2a", 0, 0, 0], ["Al", "6h", 0.1102, 0.2204, 0.25], ["C", "6g", 0.5, 0, 0]], "relaxed_in": "r²SCAN", "before_relaxation": {"source": "a calculated one from the Open Quantum Materials Database", "space_group": "P6_3/mmc", "cell": {"a": 7.942, "c": 7.852}, "sites": [["W", "6h", 0.4487, 0.8974, 0.25], ["W", "12k", 0.204, 0.408, 0.5706], ["Co", "2a", 0, 0, 0], ["Al", "6h", 0.1101, 0.2202, 0.25], ["C", "6g", 0.5, 0, 0]]}}, "values": {"formation_energy_eV_per_atom": -0.101, "energy_above_hull_meV_per_atom": 73, "cohesive_energy_eV_per_atom": 6.98, "band_gap_eV": 0.0, "states_at_fermi_level_per_eV_per_atom": 0.44, "unenhanced_sommerfeld_coefficient_mJ_per_K2_per_mol_of_atoms": 1.04, "density_g_per_cm3": 14.4, "volume_Å3_per_atom": 13.19, "magnetic_order": "antiferromagnetic", "kind_of_order_is_decided_in_this_method": true, "net_moment_μB_per_formula_unit": 0.0, "formation_energy_with_spin_orbit_eV_per_atom": -0.085, "band_gap_with_spin_orbit_eV": 0.0, "states_at_fermi_level_with_spin_orbit_per_eV_per_atom": 0.44, "dimensions_of_bonding": 3, "is_polar": false, "nearest_neighbours_Å": {"W–C": 2.07, "Co–Al": 2.47}, "neighbours": {"W1": "2 C at 2.07 Å (140° apart), 2 Al at 2.65 Å and 10 W (2 at 2.73, 4 at 2.96 and 4 at 3.02 Å)", "W2": "2 C at 2.15 Å (133° apart), 3 Al (2 at 2.78 and 1 at 2.80 Å), 9 W at 2.80 to 3.10 Å and 1 Co at 2.83 Å", "Co": "6 Al at 2.47 Å and 6 W at 2.83 Å [icosahedron]", "Al": "2 Co at 2.47 Å, 2 Al at 2.61 Å and 8 W (2 at 2.65, 4 at 2.78 and 2 at 2.80 Å) [icosahedron]", "C": "6 W (2 at 2.07 and 4 at 2.15 Å) [CW₆ octahedron]"}, "shortest_distances_of_other_pairs_Å": {"Co–Co": 3.9}, "lowest_mixture_of_other_formulas": [{"formula": "W3Al", "space_group": "Pm-3n", "share_of_atoms": 0.5, "formation_energy_eV_per_atom": -0.082, "structure_is_by_analogy": true}, {"formula": "WC", "space_group": "P-6m2", "share_of_atoms": 0.375, "formation_energy_eV_per_atom": -0.177, "structure_is_from": "the Materials Project"}, {"formula": "CoAl", "space_group": "Pm-3m", "share_of_atoms": 0.125, "formation_energy_eV_per_atom": -0.537, "structure_is_from": "the Materials Project"}], "energy_above_that_mixture_meV_per_atom": 73}, "notes_on_the_results": {"notes": ["The formation energy is relative to bcc W, ferromagnetic fcc Co (lower in r²SCAN than its usual form), fcc Al and graphite.", "The relaxed crystal is itself among the listed phases, one from the Materials Project, and the Materials Project or the COD lists a sample in its space group."]}, "run_times": {"relaxation_and_ground_state": ["The learned potential PET-OMat, first guess at the structure, which DFT may not use (32 atoms): 10 s on 4 vCPUs (AMD EPYC).", "Our DFT code, r²SCAN single point, 2 runs (32 atoms): 34 s (3×3×3 k-mesh, spin-polarised) and 36 s (5×5×5 k-mesh, light settings) on 4 vCPUs (Intel Xeon).", "Our DFT code, r²SCAN single point, 13 runs (spin-polarised): from 17 s (32 atoms, 150 k-points, light settings) to 4.2 min (64 atoms, 196 k-points) on 16 vCPUs (Intel Xeon), summing to 18 min.", "Our DFT code, r²SCAN relaxation, 5 runs (spin-polarised): from 73 s (32 atoms, 5×5×5 k-mesh, 6 steps) to 5.5 min (64 atoms, 196 k-points, 4 steps) on 16 vCPUs (Intel Xeon), summing to 12 min.", "Our DFT code, r²SCAN single point with band energies (32 atoms, 392 k-points, bands at 114 k-points, spin-polarised): 2.2 min on 16 vCPUs (Intel Xeon).", "Our DFT code, r²SCAN single point with density of states (32 atoms, 4×4×4 k-mesh, 8×8×8 k-mesh for the density of states, spin-polarised): 47 s on 16 vCPUs (Intel Xeon).", "Our DFT code, r²SCAN+SOC single point with density of states (32 atoms, 4×4×4 k-mesh, 8×8×8 k-mesh for the density of states): 2.6 min on 16 vCPUs (Intel Xeon).", "Together these used 9.6 vCPU-hours."]}}